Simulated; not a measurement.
{"formula": "Mg10ZnIn6", "space_group": "P-31m", "property": "plasma frequency and Fermi velocity", "method": {"name": "r²SCAN", "program": "The DFT code and BoltzTraP2 26.3.1", "known_error": "In our tests on 28 metals, its plasma frequencies missed the measured ones by 13% in the median and were mostly too high, most of all in the magnets Fe and FeSn, at 1.7 and 2.6 times the measured."}, "notes": ["BoltzTraP2 interpolated the bands from 3430 irreducible k-points. The sums over the Fermi surface are at 300 K, without spin–orbit coupling. The plasma frequency is Drude's, unscreened. All electrons are taken to have one mean free path λ, which isn't calculated. Correlations that make electrons heavier are left out."], "values": {"plasma_frequency_eV": 5.74, "rms_fermi_velocity_1e5_m_per_s": 8.42, "resistivity_times_mean_free_path_1e-16_ohm_m2": 13.4, "lowest_plasma_frequency_eV": 5.57, "highest_plasma_frequency_eV": 6.06, "resistivity_times_mean_free_path_along_best_axis_1e-16_ohm_m2": 12.3, "resistivity_times_mean_free_path_along_worst_axis_1e-16_ohm_m2": 14.0}, "structure": {"cell": {"a": 8.611, "c": 6.022}, "sites": [["Mg", "2c", "1/3", "2/3", 0], ["Mg", "2d", "1/3", "2/3", 0.5], ["Mg", "6k", 0.2611, 0, 0.2732], ["Zn", "1a", 0, 0, 0], ["In", "6k", 0.3873, 0, 0.759]], "relaxed_in": "r²SCAN", "starting_structure": "a calculated one from the Alexandria database"}, "ground_state": {"method": "r²SCAN", "program": "dft", "energy_above_hull_meV_per_atom": 62, "magnetic_order": "none"}, "notes_on_the_results": {"notes": ["The plasma frequency is 5.57 eV in the ab plane and 6.06 along c, with a root mean square of 5.74. On their own k-mesh, these sums have 0.40 states per eV and atom at the Fermi level.", "The resistivity times λ is 14.0 × 10⁻¹⁶ Ω m² in the ab plane and 12.3 along c, with a harmonic mean of 13.4."]}, "run_times": {"this_property": ["r²SCAN single point with band energies, 12 runs (17 atoms, 175 k-points): from 7 s (bands at 44 k-points) to 78 s (bands at 320 k-points) on 16 vCPUs, summing to 8.8 min.", "BoltzTraP2, band interpolation and Boltzmann transport, 5 runs (17 atoms, 11 bands): from 10 s (44 irreducible k-points) to 26 s (1,166 irreducible k-points) on 4 vCPUs (AMD EPYC), summing to 77 s.", "BoltzTraP2, band interpolation and Boltzmann transport (17 atoms, 11 bands, 3,430 irreducible k-points): 54 s on 32 vCPUs (Intel Xeon).", "Together these used 2.9 vCPU-hours."]}}